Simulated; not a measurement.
{"formula": "HfGa", "space_group": "Cmcm", "property": "optical response and colour of a metal", "method": {"name": "r²SCAN", "program": "dft", "known_error": "In our tests on 21 metals, its reflectance near 633 nm missed the measured one by 4 percentage points in the median, but by 19 to 28 in copper, TiN and AuAl₂, and in an earlier test by 38 in VN."}, "notes": ["The spectrum is that of independent particles, without local fields or spin–orbit coupling. The free electrons' damping isn't calculated, but taken as 0.1 eV. The transitions between bands are smeared by 0.1 eV, and their lifetimes, which would smooth peaks and dips, are left out.", "A reflectance is a flat surface's at normal incidence, and the colour is that of its mirror reflection in daylight. They and ε are means over polarisations. The film is free-standing and has that mean ε, and the sunlight is AM1.5G. The sphere is far smaller than the wavelength, and a value for a range is a mean over photon energy.", "The lowest plasmon is taken as the first energy at which ε₁ rises through zero with an ε₂ under 2, or under 5 if that zero is sharp. The strongest peak of energy loss can lie far higher. Over 8 eV ε₁ often grazes zero, so the plasmon can be many eV wide, and another zero could have counted. Its energy hasn't been tested against measurement."], "values": {"unscreened_plasma_energy_of_free_electrons_eV": 4.42, "least_unscreened_plasma_energy_over_polarisations_eV": 3.16, "polarisation_of_plasmon_and_onset": "along c", "lowest_plasmon_eV": 15.54, "interband_onset_eV": null, "reflectance_percent": {"450 nm": 37, "550 nm": 44, "633 nm": 46, "650 nm": 47}, "permittivity_at_633_nm": {"ε1": 2.7, "ε2": 15}, "interband_ε2": {"0.5 eV": 19, "0.75 eV": 26, "1 eV": 25, "1.25 eV": 20, "1.5 eV": 18, "2 eV": 15, "3 eV": 12, "5 eV": 9.7}, "colour_CIELAB": {"L*": 72, "a*": 1, "b*": 7, "C*": 7}, "sunlight_absorbed_by_an_opaque_piece_percent": 49, "daylight_through_a_10_nm_film_percent": 34, "width_of_hyperbolic_range_eV": 0.0, "absorption_of_a_small_sphere_in_water_um2_per_um3": {"400 to 700 nm": 16, "700 to 1350 nm": 6.9}, "mean_interband_ε2_from_800_to_2500_nm": 22}, "structure": {"cell": {"a": 3.893, "b": 10.055, "c": 3.773}, "sites": [["Hf", "4c", 0, 0.1432, 0.25], ["Ga", "4c", 0, 0.4183, 0.25]], "relaxed_in": "r²SCAN", "starting_structure": "a calculated one from the Alexandria database"}, "ground_state": {"method": "r²SCAN", "program": "dft", "energy_above_hull_meV_per_atom": 0, "magnetic_order": "none"}, "notes_on_the_results": {"notes": ["The free electrons' plasma energy is 4.42 eV (3.2 along a, 3.7 along b and 5.9 along c). The plasmon is given for light polarised along c, where the crystal conducts best. That polarisation's ε₁ first rises through zero at 2.01 eV, but with an ε₂ of 10 that is too damped to count as a plasmon. The lowest zero that is sharp, or has little loss, is the plasmon at 15.54 eV.", "Up to 8 eV, the mean ε₂ of the transitions between bands has local peaks of 26 at 0.8 eV and 13 at 5.9 eV. For light polarised along c, the ε₂ of the transitions between bands is already over 1 at 0.3 eV, the lowest energy that is looked at, so no onset is given. A clear window, in which it stays under 1 just above the plasmon, is looked for only where the plasmon lies under 5 eV.", "At 633 nm, by axis, ε is 6.4 + 13i along a, 2.4 + 21i along b and −0.84 + 10i along c. Depending on the polarisation, it reflects 42% along a, 53% along b and 45% along c, a contrast of 11 points.", "The absorption of a small sphere of it in water has no strong, clear peak between 0.5 and 5 eV, but rises to 36 μm² per μm³ by 5 eV. The sphere's plasmon needs ε₁ near −3.5 and a small ε₂.", "From 0.47 eV to 2.01 eV, ε₁ is negative for one polarisation and positive for another, and that is the widest of several such stretches. But to count as hyperbolic it has to be larger in size than ε₂ in both, and no such range is 0.05 eV wide. Within that stretch it comes nearest at 0.70 eV, where ε is 18 + 29i along a, −9.2 + 45i along b and −43 + 22i along c."]}, "run_times": {"this_property": ["r²SCAN single point with independent-particle optics (4 atoms, 864 k-points, 432-point k-mesh for the optics, 73 bands, k·p interpolation between the k-points): 50 s on 4 vCPUs (AMD EPYC)."]}}